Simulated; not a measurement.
{"formula": "NaCaTaS4", "space_group": "P2_1/m", "property": "refractive index and optical absorption", "method": {"name": "r²SCAN+rVV10 by independent particles, moved to HSE06's gap, without excitons, local fields, phonons or spin–orbit coupling", "program": "dft", "known_error": "In our tests on 54 crystals with direct gaps over 1.2 eV, it missed the refractive index measured below the gap by 3% on average, while Abbe numbers were about a quarter too high, and absorption near the edge was often only half the measured."}, "notes": ["The onsets share the error of HSE06's gap. In our tests on 150 semiconductors to which it gave 1 to 4 eV, HSE06 missed the measured gap by 0.3 eV on average, and was up to about 1 eV too narrow in ionic ones.", "The remaining notes are on the crystal's structure and ground state.", "The gap in r²SCAN+rVV10 is typically 20 to 30% too narrow, by our tests."], "structure": {"cell": {"a": 6.685, "b": 6.853, "c": 7.807, "beta": 106.71}, "sites": [["Na", "2e", 0.2469, 0.25, 0.0617], ["Ca", "2e", 0.2141, 0.25, 0.5523], ["Ta", "2e", 0.7601, 0.25, 0.6936], ["S", "2e", 0.5505, 0.25, 0.8737], ["S", "2e", 0.5664, 0.25, 0.4054], ["S", "4f", 0.0102, 0.0049, 0.2563]], "relaxed_in": "r²SCAN+rVV10", "starting_structure": "a calculated one from the Alexandria database"}, "values": {"refractive_index_at_long_wavelengths": 2.26, "electronic_permittivity": 5.09, "refractive_index_at_589_nm": 2.39, "refractive_index_at_589_nm_by_polarisation": {"nearly perpendicular to the ab plane": 2.34, "along b": 2.37, "at 7° from a": 2.45}, "birefringence_at_long_wavelengths": 0.088, "birefringence_at_589_nm": 0.108, "abbe_number": 13, "onset_of_direct_absorption_at_1_per_μm_eV": 3.59, "onset_above_band_gap_eV": 0.46, "onset_of_direct_absorption_at_10_per_μm_eV": 3.74, "direct_absorption_at_589_nm_per_μm": 0, "efficiency_of_an_ideal_solar_cell_0.5_μm_thick_by_direct_absorption_percent": 1.2}, "ground_state": {"method": "r²SCAN+rVV10", "program": "dft", "energy_above_hull_meV_per_atom": 47, "magnetic_order": "none"}, "notes_on_the_results": {"notes": ["Every transition is moved up by 0.63 eV, which makes the least direct gap 3.25 eV, as in HSE06. The band gap in HSE06 is 3.13 eV, and without phonons nothing is absorbed between the two.", "The transition across r²SCAN+rVV10's least direct gap, at Γ, is forbidden or nearly so: its Kane energy 2|p|²/m is under 0.01 eV. The first transition at that point whose mean Kane energy is 1 eV or more lies 0.42 eV higher.", "Direct absorption that is under 1 per μm, but can still matter in a thick piece, begins at the least direct gap of 3.25 eV.", "Some polarisation reaches 1 per μm at 3.41 eV, and at 3.80 eV all of them do, a spread of 0.39 eV. The first polarisation lies along b and the last at 30° from c, 90° apart.", "Up to 10 eV, the mean ε₂, smoothed by 0.1 eV, has peaks of 8.1 at 4.4 eV and 5.9 at 7.1 eV.", "Sunlight (AM1.5G) offers 1.2 mA/cm² above the band gap of 3.13 eV, of which a film 500 nm thick on a mirror, with no reflection at its front, absorbs 0.5 by direct transitions. With only the radiative loss of a perfect absorber with that gap, a film's efficiency would be 1.2%."]}, "run_times": {"this_property": ["HSE06 single point with band energies (14 atoms, 24 k-points, bands at 4 k-points): 17 s on 16 vCPUs (Intel Xeon).", "r²SCAN+rVV10 single point with independent-particle optics (14 atoms, 48 k-points, 24-point k-mesh for the optics, 139 bands, k·p interpolation between the k-points): 1.8 min on 4 vCPUs (Intel Xeon).", "r²SCAN+rVV10 single point with independent-particle optics (14 atoms, 48 k-points, 1 k-point for the optics, 49 empty bands): 56 s on 4 vCPUs (Intel Xeon).", "Together these used 16 vCPU-minutes."]}}